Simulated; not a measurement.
{"formula": "Pd3Zn2In2", "space_group": "C2/m", "property": "electric field gradients and quadrupole couplings", "method": {"name": "r²SCAN", "program": "our DFT code", "known_error": "In our tests on 74 crystals, 83 quadrupole couplings of various elements lay typically 10% from the measured ones, and within 25% four times in five, though small ones can be far off."}, "notes": ["The gradients are for atoms at rest. Vzz is the tensor's principal value of largest size. A coupling is the size of eQVzz/h, for the isotope's tabulated quadrupole moment Q (Stone, IAEA, INDC(NDS)-0833, 2021). A site's number counts its element's sites in the structure's order.", "Spin–orbit coupling is left out, which can move the gradients at and beside In. In our tests it moved some heavy elements' by next to nothing, and Bi's in Bi₂Se₃ by over half."], "caution": "Some of these results are doubtful; see the notes after them.", "values": {"sites": {"Pd1": {"Vzz_1e21_V_per_m2": -1.42, "asymmetry": 0.83, "isotope": "105Pd", "quadrupole_coupling_size_MHz": 22.6, "highest_NQR_line_MHz": 6.16}, "Pd2": {"Vzz_1e21_V_per_m2": -1.91, "asymmetry": 0.18, "isotope": "105Pd", "quadrupole_coupling_size_MHz": 30.5, "highest_NQR_line_MHz": 9.08}, "Zn": {"Vzz_1e21_V_per_m2": -4.24, "asymmetry": 0.99, "isotope": "67Zn", "quadrupole_coupling_size_MHz": 12.5, "highest_NQR_line_MHz": 3.31}, "In": {"Vzz_1e21_V_per_m2": 9.98, "asymmetry": 0.22, "Vzz_axis": "towards a neighbouring Pd", "isotope": "115In", "quadrupole_coupling_size_MHz": 186, "highest_NQR_line_MHz": 30.9}}}, "structure": {"cell": {"a": 7.781, "b": 4.531, "c": 7.762, "beta": 122.31}, "sites": [["Pd", "2a", 0, 0, 0], ["Pd", "4i", 0.1809, 0, 0.7111], ["Zn", "4i", 0.212, 0, 0.3964], ["In", "4i", 0.4161, 0, 0.1577]], "relaxed_in": "r²SCAN", "starting_structure": "a calculated one from the Alexandria database"}, "ground_state": {"method": "r²SCAN", "program": "our DFT code", "energy_above_hull_meV_per_atom": 82, "magnetic_order": "none"}, "notes_on_the_results": {"notes": ["By Löwdin's projections, In's p orbital along the axis of Vzz holds 0.77 electrons, and the two across it 0.84 each on average. These counts move charge from anions to cations, so they compare only between sites with like neighbours, and to about 0.03 electron. In our tests an imbalance of under 0.2 electron followed the gradient poorly.", "The gradient at Pd1 and Pd2 is what is left of large parts that cancel. In our repeats of gradients over 0.3 × 10²¹ V/m² that passed our other checks, our DFT code's and VASP's sizes differed by over a quarter at 3 of 36 sites of Pd and 12 of 55 of Pt.", "At Pd1, Pd2 and Zn, a coarser mesh of k-points may change the gradient by up to a quarter, or by 0.04 × 10²¹ V/m² where it is small.", "Where the asymmetry is near 1, Vzz's sign and axis say little.", "The remaining notes are on the crystal's structure and ground state.", "The crystal's relaxation moved far from the starting structure."]}, "run_times": {"this_property": ["Our DFT code, r²SCAN single point with electric field gradients, 2 runs (7 atoms): 25 s (1,568 k-points) and 53 s (3,375 k-points) on 16 vCPUs (Intel Xeon).", "Our DFT code, r²SCAN single point (7 atoms, 768 k-points): 64 s on 4 vCPUs (Intel Xeon).", "Together these used 25 vCPU-minutes."]}}